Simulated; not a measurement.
{"formula": "NbCr2", "space_group": "P6_3/mmc", "property": "electric field gradients and quadrupole couplings", "method": {"name": "r²SCAN", "program": "dft", "known_error": "In our tests on 74 crystals, none a known magnet or with a U, 83 quadrupole couplings lay typically 10% from the measured ones, but small ones can be far off, and in four salts with nearly degenerate d orbitals Fe's Mössbauer splittings were mostly 1.6 to 3 times too large."}, "notes": ["The gradients are for atoms at rest. Vzz is the tensor's principal value of largest size. A coupling is the size of eQVzz/h, for the isotope's tabulated quadrupole moment Q (Stone, IAEA, INDC(NDS)-0833, 2021). A site's number counts its element's sites in the structure's order.", "The remaining notes are on the crystal's structure and ground state.", "r²SCAN puts the magnetic metals Cr, Fe and Co too low in energy beside many of their compounds, so one that has been made can seem unstable, most of all where that element is among its competing phases."], "caution": "Some of these results are doubtful; see the notes after them.", "structure": {"cell": {"a": 4.876, "c": 8.056}, "sites": [["Nb", "4f", "1/3", "2/3", 0.0595], ["Cr", "2a", 0, 0, 0], ["Cr", "6h", 0.8302, 0.6604, 0.25]], "relaxed_in": "r²SCAN", "starting_structure": "a calculated one from the Materials Project"}, "values": {"sites": {"Nb": {"Vzz_1e21_V_per_m2": 0.92, "asymmetry": 0.36, "Vzz_axis": "along c (towards a neighbouring Nb)", "isotope": "93Nb", "quadrupole_coupling_size_MHz": 7.09, "highest_NQR_line_MHz": 1.17}, "Cr1": {"Vzz_1e21_V_per_m2": -3.45, "asymmetry": 0.13, "isotope": "53Cr", "quadrupole_coupling_size_MHz": 12.5, "highest_NQR_line_MHz": 6.27}, "Cr2": {"Vzz_1e21_V_per_m2": 1.65, "asymmetry": 0.38, "isotope": "53Cr", "quadrupole_coupling_size_MHz": 5.97, "highest_NQR_line_MHz": 3.05}}}, "ground_state": {"method": "r²SCAN", "program": "dft", "energy_above_hull_meV_per_atom": 168, "magnetic_order": "antiferromagnetic", "kind_of_order_is_decided_in_this_method": false}, "notes_on_the_results": {"notes": ["By Löwdin's projections, Nb's d orbitals hold 4.22 electrons, and dxy + dx²−y² − (dxz + dyz)/2 − dz² is +0.03, with z along the axis of Vzz. These counts move charge from anions to cations, so they compare only between sites with like neighbours, and to about 0.03 electron. A positive imbalance makes Vzz more positive, but uneven p orbitals, which aren't counted, often outweigh it.", "At Cr1 and Cr2, a coarser mesh of k-points may change the gradient by up to a quarter, or by 0.04 × 10²¹ V/m² where it is small.", "The gradients are those of the magnetic state, whose order, uneven filling of the orbitals or slight distortion can give a site a gradient or an asymmetry that the structure's symmetry forbids. Where it makes a site's atoms differ, the largest is given. Vzz runs from +1.50 to +1.65 at Cr2. An NQR line leaves out the hyperfine field of that order, which would split it.", "The remaining notes are on the crystal's structure and ground state.", "Another structure of this formula, a measured one (COD 1524739) in space group Fd-3m, lies 17 meV per atom below the crystal.", "The magnetic order is undecided, since the lowest states are too close to rank with confidence. DFT often gives a metal weak moments that the real one lacks, so this one's may not be real."]}, "run_times": {"this_property": ["r²SCAN single point with electric field gradients, 2 runs (24 atoms, spin-polarised): 95 s (240 k-points) and 3.1 min (576 k-points) on 16 vCPUs (AMD EPYC).", "r²SCAN single point (24 atoms, 300 k-points, spin-polarised): 2.2 min on 16 vCPUs (AMD EPYC).", "Together these used 1.8 vCPU-hours."]}}